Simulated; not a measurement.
{"formula": "NaLiPdF6", "space_group": "P4_2nm", "property": "spin–orbit splittings at the band edges", "method": {"name": "r²SCAN with spin–orbit coupling", "program": "dft", "known_error": "In our tests on 11 semiconductors with no atom heavier than tellurium, r²SCAN's split-off energies were typically 5% under the measured ones (in Carrier and Wei, arXiv:cond-mat/0403409), while its gaps are usually too narrow, and its spin splittings have had only one test against measurement (Sakano et al., arXiv:1205.3005)."}, "notes": ["The bands, and so the gap, were made self-consistent with spin–orbit coupling, with no atom moved.", "The remaining notes are on the crystal's structure and ground state.", "In our tests on compounds of Rh, Ir, Pd, Pt or Au with oxygen or a halogen, the gap in r²SCAN was typically 30 to 50% narrower than HSE06's, which may itself be too wide."], "values": {"r²SCAN_gap_without_the_coupling_eV": 2.55, "r²SCAN_gap_with_the_coupling_eV": 2.53, "valence_top_at": "A", "conduction_bottom_at": "M", "valence_spin_splitting_meV": 0, "valence_spin_splitting_coefficient_α_eV_Å": "under 0.05", "conduction_spin_splitting_meV": 0}, "structure": {"cell": {"a": 4.821, "c": 9.47}, "sites": [["Na", "2a", 0, 0, 0], ["Li", "2a", 0, 0, 0.3292], ["Pd", "2a", 0, 0, 0.6647], ["F", "4c", 0.1806, 0.1806, 0.5095], ["F", "4c", 0.196, 0.196, 0.8108], ["F", "4c", 0.2188, 0.2188, 0.1716]], "relaxed_in": "r²SCAN", "starting_structure": "a calculated one from the Alexandria database"}, "ground_state": {"method": "r²SCAN", "program": "dft", "energy_above_hull_meV_per_atom": 23, "magnetic_order": "none"}, "notes_on_the_results": {"notes": ["Without the coupling, neither edge is a threefold level that lies clear of the other bands, so no split-off energy is given.", "Spins at the valence edge: the band's two branches lie within 1 meV of each other. Near A they have no splitting that is linear in k, or one with a coefficient under 0.05 eV Å. The fit gives about 0.044, which is too small to be resolved here.", "Spins at the conduction edge: the band's two branches lie within 1 meV of each other. At M the level is fourfold, or nearly, so no one linear coefficient describes it."]}, "run_times": {"this_property": ["r²SCAN+SOC single point with band energies (18 atoms, 75 k-points, with a search for the band edges over many further k-points): 54 s on 16 vCPUs (Intel Xeon)."]}}